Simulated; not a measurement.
{"formula": "Ba5(BO3)3Cl", "space_group": "C222_1", "property": "spin–orbit splittings at the band edges", "method": {"name": "r²SCAN with spin–orbit coupling", "program": "dft", "known_error": "In our tests on 11 semiconductors with no atom heavier than tellurium, r²SCAN's split-off energies were typically 5% under the measured ones (in Carrier and Wei, arXiv:cond-mat/0403409), while its gaps are usually too narrow, and its spin splittings have had only one test against measurement (Sakano et al., arXiv:1205.3005)."}, "notes": ["The bands, and so the gap, were made self-consistent with spin–orbit coupling, with no atom moved.", "Coordinates of k are in the reciprocal axes of the conventional cell.", "The remaining notes are on the crystal's structure and ground state.", "The gap in r²SCAN is typically 20 to 30% too narrow, by our tests."], "structure": {"cell": {"a": 10.491, "b": 14.918, "c": 7.914}, "sites": [["Ba", "4a", 0.2392, 0, 0], ["Ba", "4b", 0, 0.3631, 0.25], ["Ba", "4b", 0, 0.6411, 0.25], ["Ba", "8c", 0.1349, 0.1297, 0.5575], ["B", "4a", 0.6267, 0, 0], ["B", "8c", 0.1945, 0.2095, 0.9692], ["O", "4a", 0.4938, 0, 0], ["O", "8c", 0.1208, 0.1492, 0.8804], ["O", "8c", 0.1433, 0.2917, 0.0142], ["O", "8c", 0.1796, 0.3117, 0.5098], ["O", "8c", 0.1901, 0.4992, 0.8471], ["Cl", "4b", 0, 0.0471, 0.25]], "relaxed_in": "r²SCAN", "starting_structure": "a calculated one from the Materials Project"}, "values": {"r²SCAN_gap_without_the_coupling_eV": 4.28, "r²SCAN_gap_with_the_coupling_eV": 4.29, "valence_top_at": "zone-boundary point k = (0, 1, 0)", "conduction_bottom_at": "Γ", "valence_spin_splitting_meV": 0, "valence_spin_splitting_coefficient_α_eV_Å": "under 0.05", "conduction_spin_splitting_meV": 0, "conduction_spin_splitting_coefficient_α_eV_Å": "under 0.05"}, "ground_state": {"method": "r²SCAN", "program": "dft", "energy_above_hull_meV_per_atom": 0, "magnetic_order": "none"}, "notes_on_the_results": {"notes": ["Without the coupling, neither edge is a threefold level that lies clear of the other bands, so no split-off energy is given.", "Spins at the valence edge: the band's two branches lie within 1 meV of each other. Near the zone-boundary point k = (0, 1, 0) they have no splitting that is linear in k, or one with a coefficient under 0.05 eV Å. The fit gives about 0.009, which is too small to be resolved here.", "Spins at the conduction edge: the band's two branches lie within 1 meV of each other. Near Γ they have no splitting that is linear in k, or one with a coefficient under 0.05 eV Å. The fit gives about 0.006, which is too small to be resolved here."]}, "run_times": {"this_property": ["r²SCAN+SOC single point with band energies (36 atoms, 3×3×3 k-mesh, with a search for the band edges over many further k-points): 3.7 min on 16 vCPUs (AMD EPYC)."]}}